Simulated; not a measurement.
{"formula": "Y2Mo4O15", "space_group": "P2_1/c", "property": "lattice thermal conductivity", "of": {"temperature_K": 600}, "method": {"name": "the phonons' Boltzmann equation with three-phonon, four-phonon and isotope scattering, and wave-like tunnelling between branches, on forces from r²SCAN", "program": "The DFT code, phono3py 4.13 and FourPhonon 1.3, with our own scripts for the force constants", "known_error": "In our tests near 300 K, some in PBEsol, crystals that were too anharmonic for this method or had imaginary modes came out at 0.3 to 4 times the measured value."}, "notes": ["An element's sites are numbered in the order in which the structure lists them.", "Wavevectors q are in the reciprocal axes of the conventional cell.", "The remaining notes are on the crystal's structure and ground state.", "In a wide-gap oxide of Ti, V, Nb, Ta, Mo or W, the gap in r²SCAN is typically 0 to 15% below the measured edge of absorption, by our tests."], "caution": "Some of these results are doubtful; see the notes after them.", "values": {"conductivity_W_per_m_K": null}, "structure": {"cell": {"a": 6.818, "b": 9.605, "c": 10.587, "beta": 105.27}, "sites": [["Y", "4e", 0.2892, 0.0231, 0.7246], ["Mo", "4e", 0.1196, 0.0962, 0.1551], ["Mo", "4e", 0.4195, 0.7435, 0.9893], ["O", "2a", 0, 0, 0], ["O", "4e", 0.0523, 0.0292, 0.2914], ["O", "4e", 0.1108, 0.2227, 0.6461], ["O", "4e", 0.2557, 0.6352, 0.3843], ["O", "4e", 0.2814, 0.6529, 0.0821], ["O", "4e", 0.3767, 0.0567, 0.1812], ["O", "4e", 0.3802, 0.168, 0.9006], ["O", "4e", 0.4791, 0.1266, 0.6039]], "relaxed_in": "r²SCAN", "starting_structure": "a measured one from the Crystallography Open Database"}, "ground_state": {"method": "r²SCAN", "program": "dft", "energy_above_hull_meV_per_atom": 0, "magnetic_order": "none"}, "notes_on_the_results": {"notes": ["The conductivity isn't settled, since the calculation gives its phonons a mean width of 12.1% of their frequencies, which is too wide for the method, whose limit is 8%. That width may be the method's error, since the crystal has stiff bonds, with phonons up to 994 cm⁻¹, and where such bonds swing, as in a molecular ion, this method can overstate four-phonon scattering. Without four-phonon scattering, whose calculated rates are unsure once they are so high, the mean width would be 5.5%. The fitted force constants give no imaginary phonon.", "The solution itself came to 0.90 W/(m K), as a mean over directions. That and the figures below may be far off, and count as no values. In our tests, crystals that were too anharmonic mostly came out at 0.4 to 0.9 times their measured conductivities, but CuI at 4 times. The force constants were fitted to the forces in 70 randomly displaced supercells, with Born charges found by perturbation theory with r²SCAN.", "By direction, the solution came to 0.95 W/(m K) along a, 0.96 along b and 0.80 along c.", "The heat capacity is 2.35 MJ/(m³ K). In displacements as large as classical thermal motion's, the cubic forces are 19% of the harmonic ones. The strongest bonds set that figure, which says little of a loosely held atom. Over all the modes, most of which carry little heat, the phonons' widths are on average 12.1% of their frequencies, and would be 5.5% without four-phonon scattering. Four-phonon collisions make 45% of the scattering of those that carry the heat.", "Half of the heat is carried by phonons below 35 cm⁻¹, and nine tenths below 322, in a spectrum that reaches 994 and whose widest gap runs from 426 to 764. Half is carried by free paths of over 4.4 nm, in modes that hold 0.33% of the heat capacity. Half is carried by phonons that are faster than 2.1 km/s, and half by those that live longer than 1.7 ps. These medians follow whichever modes still carry the heat, so more scattering can raise them.", "By frequency, in steps of 100 cm⁻¹ from zero, the shares of the heat are 74, 10, 4, 5, 1, 0, 0 and 0%, with 5% above 800. By branch, counted from the lowest at each wavevector, the first 6 carry 29, 23, 9, 1, 2 and 1%, and the other 120 together 34%.", "These are the 8 modes with the largest shares of the heat on this mesh of 105 wavevectors, each with its number of equivalent wavevectors, its frequency, speed and lifetime, and their joint share: branch 1 at q = (1/7, 0, 0), ×2, 18 cm⁻¹, 2.5 km/s, 19 ps, 8.5%; branch 2 at q = (0, 1/5, 0), ×2, 23 cm⁻¹, 3.2 km/s, 9.4 ps, 6.7%; branch 2 at q = (1/7, 0, 0), ×2, 20 cm⁻¹, 2.7 km/s, 9.8 ps, 5.3%; branch 1 at q = (0, 1/5, 0), ×2, 18 cm⁻¹, 2.5 km/s, 11 ps, 5.0%; branch 2 at q = (1/7, 1/5, 0), ×4, 29 cm⁻¹, 2.7 km/s, 4.6 ps, 4.4%; branch 1 at q = (1/7, 1/5, 0), ×4, 25 cm⁻¹, 2.5 km/s, 5.2 ps, 4.4%; branch 3 at q = (0, 1/5, 0), ×2, 35 cm⁻¹, 4.7 km/s, 1.8 ps, 2.8%; branch 3 at q = (1/7, 0, 0), ×2, 29 cm⁻¹, 4.0 km/s, 2.0 ps, 2.4%. The modes nearest Γ also stand for the longer waves that the mesh misses, so their shares, and those of the lowest frequencies, depend on the mesh. The four-phonon rates are sampled at random, so the lifetime and share of a mode that is scattered mostly that way can be far off.", "It would be 34% higher without four-phonon scattering, the same with one isotope of each element, and the same by relaxation times. Tunnelling between modes gives 73% of it, or 0.66 W/(m K), which is left out of the shares of the heat above. Our own correction for the longest sound waves, which phono3py's mesh samples poorly, gives 4% of the conductivity. In grains of 100 nm, whose walls scatter every phonon, it is 0.87 W/(m K), or 97% as much. Of the heat in those grains, tunnelling aside, half is carried below 39 cm⁻¹ and nine tenths below 338, and the lowest three branches carry 58%. With the bulk crystal's tunnelling, the conductivity within such a grain is 0.91 W/(m K) along a, 0.93 along b and 0.79 along c. Tunnelling isn't calculated again for the mean values without four-phonon scattering, with one isotope of each element and in grains, but is held at 0.66 W/(m K).", "By the fitted force constants, the lowest optical mode at Γ is 47 cm⁻¹, with 60% of its kinetic energy on O (16% on O6) and 39% on Mo (25% on Mo1 and 14% on Mo2); and the lowest mode of the waves that double the cell, at q = (0, 1/2, 1/2), is 34 cm⁻¹, with 46% of its kinetic energy on O (13% on O2) and 44% on Mo (29% on Mo1 and 15% on Mo2). Under 40 cm⁻¹ the fit can be off by tens of cm⁻¹, and can hide a weak instability.", "At 600 K its phonons are strongly damped. Heat then also shifts their frequencies, which is left out, and can change the value by a third or more. The widths and the four-phonon share may be too high, and the conductivity too low, since the crystal has stiff bonds, with phonons up to 994 cm⁻¹, and where such bonds swing, as in a molecular ion, this method can overstate four-phonon scattering.", "A separate calculation of its harmonic spectrum, by frozen waves, found no imaginary mode at its own wavevectors."]}, "run_times": {"this_property": ["Drawing of randomly displaced supercells: 5 s on 4 vCPUs (Intel Xeon).", "r²SCAN single point, 74 runs: from 13 s (126 atoms, 2 k-points) to 96 s (210 atoms, 4 k-points) on 16 vCPUs (AMD EPYC), summing to 34 min.", "r²SCAN DFPT permittivity and Born charges with their ground state (42 atoms, 20 k-points, further k-points of its own for the field's response): 27 s on 16 vCPUs (AMD EPYC).", "phono3py and FourPhonon, phonon Boltzmann transport with three-phonon scattering and randomly sampled four-phonon processes, after a fit of force constants to given forces (42 atoms, 105 three-phonon q-points): 18 min on 16 vCPUs (AMD EPYC).", "Together these used 14 vCPU-hours."]}}